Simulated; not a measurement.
{"formula": "Tl2HfSnTe4", "space_group": "P2/m", "property": "relaxed structure and formation energy", "method": {"name": "r²SCAN+rVV10", "program": "our DFT code"}, "notes": ["A learned potential took the relaxation's first steps, and DFT finished it. No distortion of lower symmetry was looked for, except any that an order of spins or orbitals brings, so the crystal may be unstable against one.", "The values with spin–orbit coupling rest on a further run, with no atom moved. All the others leave it out. In our tests on six compounds, our DFT code and VASP differed by 0.01 eV per atom on average in the coupling's effect on the formation energy. The states at the Fermi level that it has with the coupling are averaged over about 0.1 eV.", "The hull is built from a list of measured and predicted phases of these elements, in the same method. Most of those were relaxed by a learned potential and then loosely by DFT, which in a few left the potential's cell as it was.", "In our tests the cohesive energies of 22 transition metals missed by 0.4 eV per atom on average, and a compound carries its elements' errors in proportion.", "Without spin–orbit coupling, which lowers free atoms of Tl, Pb, Bi and Po, the cohesive energy is too high.", "A label such as Tl1 counts that element's sites, in the structure's order.", "Our list of phases has no other structure of this formula, so none was compared."], "caution": "Some of these results are doubtful; see the notes after them.", "values": {"formation_energy_eV_per_atom": -0.568, "energy_above_hull_meV_per_atom": 6, "cohesive_energy_eV_per_atom": 3.68, "band_gap_eV": 0.05, "gap_is_direct": true, "least_direct_gap_eV": 0.05, "density_g_per_cm3": 7.77, "volume_Å3_per_atom": 32.48, "magnetic_order": "none", "formation_energy_with_spin_orbit_eV_per_atom": -0.53, "band_gap_with_spin_orbit_eV": 0.0, "states_at_fermi_level_with_spin_orbit_per_eV_per_atom": 0.02, "dimensions_of_bonding": 3, "is_polar": false, "nearest_neighbours_Å": {"Hf–Te": 2.89, "Sn–Te": 3.09, "Tl–Te": 3.33}, "neighbours": {"Tl1": "6 Te (2 at 3.33 and 4 at 3.34 Å) [TlTe₆ octahedron, angles 77 to 103°]", "Tl2": "6 Te (4 at 3.49 and 2 at 3.50 Å) [TlTe₆ octahedron, angles 76 to 104°]", "Hf": "6 Te (2 at 2.89 and 4 at 2.94 Å) [HfTe₆ octahedron, angles 86 to 94°]", "Sn": "6 Te (2 at 3.09 and 4 at 3.10 Å) [SnTe₆ octahedron, angles 83 to 97°]", "Te1": "2 Hf at 2.94 Å, 1 Sn at 3.09 Å and 3 Tl (1 at 3.33 and 2 at 3.49 Å)", "Te2": "1 Hf at 2.89 Å, 2 Sn at 3.10 Å and 3 Tl (2 at 3.34 and 1 at 3.50 Å)"}, "lowest_mixture_of_other_formulas": [{"formula": "Tl4HfTe4", "space_group": "R-3", "share_of_atoms": 0.562, "formation_energy_eV_per_atom": -0.567, "structure_is_from": "the Materials Project"}, {"formula": "SnTe", "space_group": "Fm-3m", "share_of_atoms": 0.25, "formation_energy_eV_per_atom": -0.283, "structure_is_from": "the Materials Project"}, {"formula": "HfTe2", "space_group": "P-3m1", "share_of_atoms": 0.188, "formation_energy_eV_per_atom": -0.981, "structure_is_from": "the Materials Project"}], "energy_above_that_mixture_meV_per_atom": 6}, "structure": {"cell": {"a": 7.664, "b": 4.291, "c": 8.242, "beta": 106.51}, "sites": [["Tl", "1a", 0, 0, 0], ["Tl", "1e", 0.5, 0.5, 0], ["Hf", "1f", 0, 0.5, 0.5], ["Sn", "1g", 0.5, 0, 0.5], ["Te", "2m", 0.2192, 0, 0.7048], ["Te", "2n", 0.2415, 0.5, 0.2878]], "relaxed_in": "r²SCAN+rVV10", "before_relaxation": {"source": "a calculated one from the Alexandria database", "space_group": "P2/m", "cell": {"a": 7.756, "b": 4.338, "c": 8.342, "beta": 106.56}, "sites": [["Tl", "1a", 0, 0, 0], ["Tl", "1e", 0.5, 0.5, 0], ["Hf", "1f", 0, 0.5, 0.5], ["Sn", "1g", 0.5, 0, 0.5], ["Te", "2m", 0.2171, 0, 0.7024], ["Te", "2n", 0.24, 0.5, 0.2897]]}}, "notes_on_the_results": {"notes": ["With a gap as narrow as this crystal's, r²SCAN+rVV10 can put the wrong valley lowest, as it does in Ge.", "Through its 6 Te, Tl1 shares edges with 6 Tl, 4 Hf and 2 Sn, and corners with 6 Sn. Through its 6 Te, Tl2 shares edges with 6 Tl, 2 Hf and 4 Sn, and corners with 6 Hf. Through its 6 Te, Hf shares edges with 6 Tl, 2 Hf and 4 Sn, and corners with 6 Tl. Through its 6 Te, Sn shares edges with 6 Tl, 4 Hf and 2 Sn, and corners with 6 Tl.", "The formation energy is relative to hcp Tl, hcp Hf, grey Sn and trigonal Te.", "No lower state came from starting with parallel spins.", "The band gap is direct, at the zone-boundary point k = (0.5, 0, −0.5). Here k is in the reciprocal axes of the conventional cell.", "With spin–orbit coupling any gap is at most 0.03 eV.", "In r²SCAN+rVV10, a gap as narrow as this crystal's is often half the real one, or less."], "on_the_method": {"known_error": "On compounds with a large volume per atom in our tests, it missed measured formation enthalpies by 0.06 eV per atom and volumes by 1.7% on average. Its competing phases and elements may have used any of our builds. Put on one zero, their energies agreed within 0.13 meV per atom in nine of ten, but about one magnetic run in fifty ended in another state."}}, "run_times": {"relaxation_and_ground_state": ["The learned potential PET-MAD, first guess at the structure, which DFT may not use (8 atoms): 11 s on 4 vCPUs (AMD EPYC).", "Our DFT code, r²SCAN+rVV10 single point, 3 runs (8 atoms): from 18 s (120 k-points) to 24 s (36 k-points, spin-polarised) on 4 vCPUs (Intel Xeon), summing to 62 s.", "Our DFT code, r²SCAN+rVV10 single point, 3 runs (8 atoms): from 10 s to 12 s (both of those: 120 k-points, spin-polarised, light settings) on 16 vCPUs (Intel Xeon), summing to 33 s.", "Our DFT code, r²SCAN+rVV10 relaxation, 2 runs (8 atoms): 12 s (72 k-points, 6 steps) and 33 s (336 k-points, 4 steps) on 16 vCPUs (Intel Xeon).", "Our DFT code, r²SCAN+rVV10 single point with band energies, 3 runs (8 atoms, 168 k-points): from 10 s (bands at 15 k-points) to 24 s (bands at 255 k-points) on 16 vCPUs (Intel Xeon), summing to 49 s.", "Our DFT code, r²SCAN+rVV10+SOC single point with band energies (8 atoms, 120 k-points, bands at 10 k-points): 24 s on 16 vCPUs (Intel Xeon).", "Our DFT code, r²SCAN+rVV10+SOC single point with density of states (8 atoms, 80 k-points, 640-point k-mesh for the density of states): 6.2 min on 16 vCPUs (Intel Xeon).", "Together these used 2.4 vCPU-hours."]}}